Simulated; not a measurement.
{"formula": "CaZrO3", "space_group": "Pnma", "property": "relaxed structure and ground state", "method": {"name": "BLYP", "program": "dft", "in_general": "The crystal is relaxed with density functional theory in a plane-wave PAW code, using BLYP, a GGA functional, with spin. DFT starts from a learned potential's guess (PET-MAD or PET-OMat) where that lies near the starting structure, and from the starting structure too where the guess goes far. A few collinear magnetic orders are tried wherever a moment survives, and the relaxation keeps the starting symmetry unless such an order lowers it. All this is at 0 K, for perfectly ordered crystals, without zero-point energy, spin–orbit coupling, a Hubbard U or long-range dispersion forces."}, "structure": {"cell": {"a": 5.849, "b": 8.141, "c": 5.662}, "sites": [["Ca", "4c", 0.0489, 0.25, 0.4872], ["Zr", "4a", 0, 0, 0], ["O", "4c", 0.4587, 0.25, 0.6071], ["O", "8d", 0.2007, 0.5569, 0.6983]], "relaxed_in": "BLYP", "starting_structure": "a measured one from the Crystallography Open Database", "before_relaxation": {"space_group": "Pnma", "cell": {"a": 5.759, "b": 8.007, "c": 5.583}, "sites": [["Ca", "4c", 0.0495, 0.25, 0.4878], ["Zr", "4a", 0, 0, 0], ["O", "4c", 0.4599, 0.25, 0.6044], ["O", "8d", 0.2, 0.5554, 0.6976]]}}, "values": {"volume_Å3_per_atom": 13.48, "density_g_per_cm3": 4.42, "formation_energy_eV_per_atom": -3.469, "band_gap_eV": 3.99, "least_direct_gap_eV": 3.99, "magnetic_order": "none"}, "measured": ["Measured at an unlisted temperature: a = 5.759 Å, b = 8.007 Å and c = 5.583 Å (Levin et al., Journal of Solid State Chemistry 175, 170, 2003; COD 1532747). The relaxed volume is 4.7% larger. In the measured cell, the relaxed fractional coordinates put every atom within 0.02 Å of its measured place."], "notes_on_the_results": {"notes": ["Relaxed CaZrO₃: space group Pnma, 20 atoms in the primitive cell, 13.48 Å³ per atom, 4.42 g/cm³", "Neighbours: Ca has 8 O at 2.36 to 2.91 Å [1 more O at 3.41 Å]. Zr has 6 O (2 at 2.12, 2 at 2.13 and 2 at 2.14 Å) [ZrO₆ octahedron]. O1 has 2 Zr at 2.14 Å (144° apart) and 2 Ca at 2.36 and 2.49 Å. O2 has 2 Zr at 2.12 and 2.13 Å (146° apart) and 3 Ca (1 at 2.39, 1 at 2.70 and 1 at 2.91 Å). The shortest Ca–Zr distance is 3.33 Å and Ca–Ca 3.97 Å.", "Formation energy: −3.469 eV per atom, from fcc Ca (space group Fm-3m), hcp Zr (space group P6_3/mmc) and O₂ molecules.", "Magnetism: no moments survive from a start with parallel spins.", "Band gap (BLYP): 3.99 eV, direct, at Γ."]}, "run_times": {"this_calculation": ["BLYP single point, 2 runs (20 atoms): 9 s (36 k-points, spin-polarised) and 22 s (150 k-points) on 4 vCPUs (AMD EPYC).", "BLYP relaxation (20 atoms, 36 k-points, 6 steps): 18 s on 4 vCPUs (AMD EPYC).", "BLYP single point with band energies (20 atoms, 36 k-points, bands at 72 k-points): 14 s on 16 vCPUs (Intel Xeon).", "BLYP single point with band energies (20 atoms, 36 k-points, bands at 25 k-points): 9 s on 4 vCPUs (AMD EPYC).", "Together these used 7.6 vCPU-minutes."]}}